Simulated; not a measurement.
{"formula": "HfRh", "space_group": "Pm-3m", "property": "the elastic constants, and the bulk, shear and Young's moduli, in a hybrid", "method": {"name": "small strains in a hybrid, starting from the crystal as relaxed in r²SCANh", "program": "dft", "run_in": "r²SCANh", "as_run": ["There are no reliable elastic constants in r²SCANh. By its stresses some strain costs next to nothing, or lowers the energy. That shows little in a magnet with next to no gap, since in our tests of HSE06 this calculation made 3 of 14 such crystals seem unstable, bcc Fe and fcc Ni among them."], "in_general": "The crystal is strained slightly along each independent direction, in the hybrid that relaxed it and its own magnetic order. Each cell's atoms are relaxed on a coarse k-mesh, and r²SCAN's change of stress on a fine one corrects for that, except in a magnetic or correlated insulator, or where a strain nearly closes r²SCAN's gap. The moduli are Hill's means at 0 K. The DFT code relaxes the crystal and each strained cell's atoms, and gives the stresses. Our own scripts combine them and fit the constants."}, "caution": "Some of these results are doubtful; see the notes after them.", "values": {"bulk_modulus_in_GPa": null, "shear_modulus_in_GPa": null, "Young's_modulus_in_GPa": null}, "structure": {"cell": {"a": 3.252}, "sites": [["Hf", "1a", 0, 0, 0], ["Rh", "1b", 0.5, 0.5, 0.5]], "relaxed_in": "r²SCANh", "starting_structure": "a measured one from the Crystallography Open Database"}, "notes_on_the_results": {"notes": ["There are no reliable elastic constants in r²SCANh. By its stresses some strain costs next to nothing, or lowers the energy. That shows little in a magnet with next to no gap, since in our tests of HSE06 this calculation made 3 of 14 such crystals seem unstable, bcc Fe and fcc Ni among them.", "A linear fit to the stresses all the same gives, in GPa, C₁₁ = 158, C₁₂ = 207, C₄₄ = 57.1 (atoms relaxed under strains of about 2%). By those the crystal would be mechanically unstable. These numbers may be far off, and don't count as results."]}, "run_times": {"this_calculation": ["r²SCAN relaxation in a fixed cell for the elastic constants, 6 runs (2 atoms, 25×25×25 k-mesh, spin-polarised, 1 step): 12 s to 1.9 min each on 16 vCPUs, summing to 5.6 min.", "r²SCANh relaxation in a fixed cell for the elastic constants, 6 runs (2 atoms, 1,372 k-points, spin-polarised, 1 step): 2.6 to 14 min each on 16 vCPUs, summing to 34 min.", "r²SCAN single point for the elastic constants, 11 runs (2 atoms): from 6 s (1,372 k-points) to 33 s (25×25×25 k-mesh) on 4 vCPUs (AMD EPYC), summing to 3.8 min.", "r²SCAN single point for the elastic constants, 2 runs (2 atoms, 25×25×25 k-mesh, spin-polarised): 29 to 48 s each on 16 vCPUs (AMD EPYC).", "r²SCANh single point for the elastic constants, 3 runs (2 atoms, 2,048 k-points): from 92 s to 9.2 min (spin-polarised) on 16 vCPUs, summing to 17 min.", "Together these used 16 vCPU-hours."]}}